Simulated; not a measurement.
{"material": "amorphous La₄₁Al₂₈Hf₁₇Si₁₄ oxide", "nominal_atomic_percent": {"Al": 10.55, "Hf": 6.4, "La": 15.44, "O": 62.34, "Si": 5.27}, "how_its_cells_were_made": "The learned potential PET-MAD-S 1.6 cooled 6 melts of about 100 atoms (starting temperature 3500 to 3900 K) at 76 to 87 K/ps, with its pressure corrected to DFT's, to 45% of their starting temperature, and then to 300 K in a few ps. VASP, in r²SCAN+rVV10 without spin, then relaxed each glass's atoms and volume at 0 K. Springs kept the hot anions from pairing. So fast a quench leaves more disorder than a real glass has, and the composition may really crystallise or unmix.", "cell": "Number 1 of 6. One cell's values scatter about the glass's.", "atoms_in_the_cell": {"Al": 11, "Hf": 6, "La": 15, "O": 61, "Si": 5}, "structure": {"method": "A learned potential's quench, last relaxed in r²SCAN+rVV10 by our DFT code.", "cubic_cell_side_angstrom": 11.115, "positions_angstrom": {"Al": [[7.73, 5.31, 5.79], [9.99, 9.62, 6.62], [0.94, 10.23, 3.87], [2.37, 4.8, 6.1], [7.7, 10.95, 7.69], [3.83, 10.08, 2.59], [8.08, 0.28, 4.49], [5.53, 1.84, 2.99], [6.6, 2.16, 5.78], [5.79, 4.76, 3.31], [2.48, 4.5, 10.37]], "Hf": [[6.92, 7.95, 7.75], [4.13, 3.1, 7.98], [10.86, 2.04, 3.29], [8.13, 2.73, 1.35], [4.35, 10.78, 8.02], [3.27, 7.02, 8.44]], "La": [[8.11, 3.49, 8.48], [3.25, 1.03, 5.13], [0.4, 7.14, 5.05], [4.27, 8.02, 5.23], [2.53, 1.44, 0.21], [9.14, 9.64, 1.88], [0.79, 2.07, 7.76], [9.02, 5.68, 2.67], [1.47, 9.54, 7.7], [10.03, 7.29, 9.22], [5.55, 4.63, 11.07], [1.55, 8.93, 0.28], [10.04, 0.17, 10.0], [6.43, 0.55, 10.65], [2.01, 4.92, 2.48]], "O": [[7.21, 3.7, 6.25], [10.29, 9.08, 10.8], [1.22, 11.1, 10.09], [9.52, 0.51, 3.51], [8.21, 7.33, 1.07], [2.42, 7.64, 6.63], [2.89, 7.23, 1.34], [1.07, 0.83, 4.31], [10.66, 11.01, 7.57], [4.5, 1.28, 9.35], [3.57, 5.79, 10.0], [3.52, 9.23, 8.92], [6.79, 5.68, 4.39], [7.39, 3.18, 10.63], [9.19, 3.17, 3.02], [3.27, 10.44, 0.98], [3.38, 3.76, 0.61], [8.79, 9.9, 5.4], [4.86, 3.3, 3.7], [8.58, 9.41, 7.89], [6.92, 4.4, 1.97], [4.43, 0.52, 3.13], [5.05, 7.47, 7.57], [10.02, 3.09, 6.74], [9.62, 4.11, 0.74], [6.75, 8.29, 5.65], [2.47, 3.14, 9.23], [9.47, 5.26, 5.23], [10.6, 8.03, 7.15], [0.86, 4.82, 10.92], [6.87, 1.6, 4.1], [7.27, 9.98, 3.58], [0.64, 5.08, 6.53], [8.03, 1.02, 8.93], [5.64, 3.97, 8.8], [1.39, 7.63, 9.3], [10.69, 2.61, 9.86], [7.85, 6.25, 7.28], [8.88, 7.84, 3.86], [6.24, 10.15, 8.27], [7.68, 0.82, 6.24], [2.61, 3.05, 6.33], [0.31, 9.73, 2.31], [6.13, 1.9, 1.38], [3.44, 5.16, 7.44], [0.33, 3.56, 4.5], [7.3, 7.45, 9.71], [5.56, 7.25, 0.53], [2.55, 5.74, 4.63], [4.64, 5.85, 2.53], [0.3, 9.5, 5.34], [4.24, 10.14, 6.13], [2.55, 0.57, 7.43], [8.69, 0.85, 0.76], [0.18, 6.18, 2.89], [7.04, 9.53, 0.29], [1.0, 2.37, 1.82], [9.8, 4.99, 9.39], [2.65, 9.7, 3.86], [4.77, 8.56, 2.72], [5.11, 1.83, 6.66]], "Si": [[4.44, 7.28, 1.76], [7.04, 7.93, 0.13], [7.85, 8.83, 4.6], [10.6, 4.19, 5.74], [10.55, 4.1, 10.54]]}}, "density": {"method": "The volume that VASP's r²SCAN+rVV10 gave after the learned potential's quench.", "known_error": "It was 4% from the measured density (root mean square) in 45 oxide glasses and dense films.", "g_per_cm3": 5.52}, "thermal_conductivity": {"method": "Calculated by the harmonic theory of Allen and Feldman, in r²SCAN+rVV10 without spin, by our plane-wave PAW DFT code. That relaxed the cell's atoms again at its volume, to 0.003 eV/Å, and found its force constants by perturbation theory, at 500 eV and Γ. They were interpolated to 4×4×4 wavevectors, with the long-ranged forces of the Born charges. A mode's diffusivity sums its couplings to the others by the heat flux, and we gave that sum's delta function a Gaussian's standard deviation of 1.1 meV, which is four spacings of the lower half of the modes. The modes have Bose–Einstein statistics, and the structure is frozen at every temperature. Anharmonicity, the long free paths of sound waves, any electrons' heat and a film's interfaces are left out.", "known_error": "It usually reads low, and it failed its check on films. For about 55 bulk oxide glasses at room temperature, it gave a median 0.8 of the measured value, and 0.65 to 1.1 for eight in ten. About a quarter of those were measured as diffusivities, which we multiplied by our own heat capacities. For 19 oxide and nitride films the median was 0.8 too, but that range was 0.5 to 1.6, and it predicted the changes between one laboratory's films no better than assuming none. In–Zn and In–Ga–Zn oxides read 0.45 to 0.75, and no oxide of Hf or Zr could be checked. Other temperatures are nearly unchecked, and the cold values can be much lower still, as Si₃N₄'s was at 100 K.", "at_300_k_w_per_m_k": 0.761, "along_x_y_and_z_at_300_k_w_per_m_k": [0.824, 0.743, 0.716], "by_temperature_w_per_m_k": {"100 K": 0.392, "150 K": 0.537, "200 K": 0.639, "250 K": 0.711, "300 K": 0.761, "400 K": 0.823, "500 K": 0.858, "600 K": 0.88}}, "dielectric_response": {"method": "Perturbation theory in r²SCAN+rVV10 by our DFT code, on a shifted 2×2×2 mesh, with the ions' part from the harmonic modes at Γ. One soft mode can dominate that part in a cell.", "known_error": "These weren't themselves checked against measurements. In 356 oxide cells both constants were a median 2% above those of a method in VASP, whose static constant erred by about 25% against measured oxides. That one was 1.6 to 1.8 times too high for five of nine films with much La or Zr, and only 0.4 to 0.6 of the four highest measured constants, those of Nb₂O₅, SrTa₂O₆, LaLuO₃ and a bismuth borate.", "electronic_dielectric_constant": 3.54, "static_dielectric_constant": 15.7, "mean_born_charges_e": {"Al": 2.74, "Hf": 4.65, "La": 4.01, "O": -2.21, "Si": 3.28}}, "run_times": ["r²SCAN+rVV10 relaxation, perturbation theory with a field and Allen–Feldman sums in our DFT code (98 atoms): 529 s on 16 vCPUs (AMD EPYC)."]}